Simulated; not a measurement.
{"formula": "Y8AsP3S4", "space_group": "R-3m", "property": "electric field gradients and quadrupole couplings", "method": {"name": "r²SCAN", "program": "dft", "known_error": "In our tests on 74 crystals, 83 quadrupole couplings of various elements lay typically 10% from the measured ones, and within 25% four times in five, though small ones can be far off."}, "notes": ["The gradients are for atoms at rest. Vzz is the tensor's principal value of largest size. A coupling is the size of eQVzz/h, for the isotope's tabulated quadrupole moment Q (Stone, IAEA, INDC(NDS)-0833, 2021). A site's number counts its element's sites in the structure's order.", "At Y1, Y2, P, S1 and S2, a coarser mesh of k-points may change the gradient by up to a quarter, or by 0.04 × 10²¹ V/m² where it is small."], "values": {"sites": {"Y1": {"Vzz_1e21_V_per_m2": 0.47, "asymmetry": 0.0}, "Y2": {"Vzz_1e21_V_per_m2": 0.53, "asymmetry": 0.12}, "As": {"Vzz_1e21_V_per_m2": 1.19, "asymmetry": 0.0, "Vzz_axis": "along c", "isotope": "75As", "quadrupole_coupling_size_MHz": 8.91, "highest_NQR_line_MHz": 4.46}, "P": {"Vzz_1e21_V_per_m2": 0.62, "asymmetry": 0.21}, "S1": {"Vzz_1e21_V_per_m2": -0.75, "asymmetry": 0.0, "isotope": "33S", "quadrupole_coupling_size_MHz": 1.26, "highest_NQR_line_MHz": 0.631}, "S2": {"Vzz_1e21_V_per_m2": -0.92, "asymmetry": 0.4, "isotope": "33S", "quadrupole_coupling_size_MHz": 1.55, "highest_NQR_line_MHz": 0.793}}}, "structure": {"cell": {"a": 7.964, "c": 19.494}, "sites": [["Y", "6c", 0, 0, 0.2532], ["Y", "18h", 0.1642, 0.8358, 0.5854], ["As", "3a", 0, 0, 0], ["P", "9e", 0.5, 0, 0], ["S", "3b", 0, 0, 0.5], ["S", "9d", 0.5, 0, 0.5]], "relaxed_in": "r²SCAN", "starting_structure": "a calculated one from the Alexandria database"}, "ground_state": {"method": "r²SCAN", "program": "dft", "energy_above_hull_meV_per_atom": 4, "magnetic_order": "none"}, "notes_on_the_results": {"notes": ["By Löwdin's projections, As's p orbital along the axis of Vzz holds 1.36 electrons, and the two across it 1.35 each on average. These counts move charge from anions to cations, so they compare only between sites with like neighbours, and to about 0.03 electron. In our tests an imbalance of under 0.2 electron followed the gradient poorly."]}, "run_times": {"this_property": ["r²SCAN single point with electric field gradients, 2 runs (16 atoms): 9 s (7×7×7 k-mesh) and 13 s (8×8×8 k-mesh) on 16 vCPUs (AMD EPYC).", "r²SCAN single point (16 atoms, 676 k-points): 23 s on 16 vCPUs (AMD EPYC).", "Together these used 12 vCPU-minutes."]}}